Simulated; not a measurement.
{"formula": "Mg2Ag3Sn2", "space_group": "Immm", "property": "orbital make-up of the electronic states", "method": {"name": "r²SCAN, with Löwdin's projections of the states", "program": "our DFT code", "known_error": "In our tests on 61 crystals, our DFT code and VASP agreed within 0.05 eV on a centre and 1 point on a share nine times in ten, but another choice of orbitals often changes a share by 10 to 60% of itself, and typically moves a centre by 0.1 eV, or by 0.3 for an early metal's d and 0.7 for a metal's p."}, "notes": ["Our DFT code projects the states on free atoms' orbitals, made orthogonal by Löwdin's method, and our own script averages over energy, so counts and shares are approximate.", "A shell's centre is the mean energy of the middle 80% of its filled states, over all its element's atoms, and its marks are the means around their 10% and 90% points. Its count includes its share of the bonds, so a formally empty shell has one too.", "Energies are from the Fermi level, and states are counted down to −12 eV, or −17 for Sn 5s and Sn 5p. A shell may have gaps between its marks, so its centre is a mean and needn't be a level. Weight in a distant band can pull a mark far out, and the centre too.", "Densities of states are of both spins, and are converged to about 5%, except beside narrow peaks and in dips. Those at the Fermi level are averaged over about 0.1 eV, so beside a steep edge they take in its tail.", "The rest of the states lies in shells that aren't named, such as most elements' outer s, or in no orbital, as between the atoms. Most metals' empty p shells aren't projected on, so their neighbours' counts and shares take in part of that weight.", "These states are calculated without spin–orbit coupling, which would split Sn 5p.", "The remaining notes are on the crystal's structure and ground state.", "r²SCAN puts grey tin, the reference for Sn, about 0.1 eV per atom too far below white tin, the metal (against the real difference in Mehl et al., arXiv:2010.07168). So a metal's formation energy can be about 0.1 eV too high for each Sn atom, as our fit to measured intermetallics also finds, with a wide scatter. That changes its energy above the hull only where elemental Sn is a competing phase."], "values": {"filled_shells": {"Ag 4d": {"electrons_per_atom": 9.8, "centre_eV": -5.44, "lower_mark_eV": -6.1, "upper_mark_eV": -4.5}, "Sn 5s": {"electrons_per_atom": 1.7, "centre_eV": -7.38, "lower_mark_eV": -9.3, "upper_mark_eV": -2.0}, "Sn 5p": {"electrons_per_atom": 3.4, "centre_eV": -2.95, "lower_mark_eV": -6.1, "upper_mark_eV": -0.5}}, "states_at_the_fermi_level_per_eV_per_atom": 0.31, "mean_states_per_eV_per_atom_in_ranges_from_the_fermi_level": {"−1.5 to 0 eV": 0.36, "−0.3 to 0 eV": 0.32, "0 to 0.3 eV": 0.29, "0 to 1.5 eV": 0.29}, "shares_at_the_fermi_level_percent": {"Sn 5p": 52, "Ag 4d": 7, "Sn 5s": 6, "the rest": 36}, "states_at_the_fermi_level_per_eV_per_atom_of_its_element": {"Ag 4d": 0.049, "Sn 5s": 0.06, "Sn 5p": 0.56}}, "structure": {"cell": {"a": 4.469, "b": 4.439, "c": 14.996}, "sites": [["Mg", "4i", 0, 0, 0.1166], ["Ag", "2b", 0, 0.5, 0.5], ["Ag", "4j", 0.5, 0, 0.2587], ["Sn", "4i", 0, 0, 0.3793]], "relaxed_in": "r²SCAN", "starting_structure": "a calculated one from the Alexandria database"}, "ground_state": {"method": "r²SCAN", "program": "our DFT code", "energy_above_hull_meV_per_atom": 85, "magnetic_order": "none"}, "notes_on_the_results": {"notes": ["Within 1.5 eV of the Fermi level the density of states, per eV and atom and averaged over about 0.1 eV, is highest (0.39) at −0.45 eV. Within 1.5 eV of the Fermi level it is lowest (0.26) at the upper end of that range."]}, "run_times": {"this_property": ["Our DFT code, r²SCAN single point with density of states (7 atoms, 8×8×8 k-mesh, 16×16×16 k-mesh for the density of states): 25 s on 16 vCPUs (AMD EPYC)."]}}